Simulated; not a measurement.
{"formula": "K2Pt(CN)4Cl2", "space_group": "P2_1/c", "property": "effective masses", "method": {"name": "r²SCAN without spin–orbit coupling or phonons, as the bare bands' conductivity masses, averaged over each edge's carriers at 300 K", "program": "The DFT code and BoltzTraP2 26.3.1"}, "notes": ["A carrier's mass is the harmonic mean over directions.", "The distance to the next band is the least at one k-point, among the states within 0.1 eV of the edge.", "Values are capped at 50 mₑ. A heavier mass is only rough, and the interpolation's noise can make it far too light.", "The remaining notes are on the crystal's structure and ground state.", "In our tests on compounds of Rh, Ir, Pd, Pt or Au with oxygen or a halogen, the gap in r²SCAN was typically 30 to 50% narrower than HSE06's, which may itself be too wide."], "caution": "Some of these results are doubtful; see the notes after them.", "values": {"electron_mass_mₑ": 3.0, "electron_masses_by_direction_mₑ": {"along b": 1.7, "at 3° from c": 3.6, "at 3° from the normal to the bc plane": 6.9}, "electron_density_of_states_mass_mₑ": 2.8, "effective_density_of_conduction_states_at_300_K_per_cm3": 1.2e+20, "conduction_bottom_at": "Γ", "distance_to_the_next_conduction_band_eV": 0.09, "hole_mass_mₑ": 3.8, "hole_masses_by_direction_mₑ": {"along c": 2.2, "along b": 3.1, "normal to the bc plane": "over 50"}, "hole_density_of_states_mass_mₑ": 6.0, "effective_density_of_valence_states_at_300_K_per_cm3": 3.7e+20, "valence_top_at": "Γ", "distance_to_the_next_valence_band_eV": 0.08}, "structure": {"cell": {"a": 7.131, "b": 8.98, "c": 8.534, "beta": 106.37}, "sites": [["K", "4e", 0.4838, 0.2271, 0.3742], ["Pt", "2a", 0, 0, 0], ["C", "4e", 0.1945, 0.5517, 0.7127], ["C", "4e", 0.2057, 0.5399, 0.3864], ["N", "4e", 0.315, 0.5787, 0.832], ["N", "4e", 0.3317, 0.5614, 0.3283], ["Cl", "4e", 0.1087, 0.2493, 0.037]], "relaxed_in": "r²SCAN", "starting_structure": "a measured one from the Crystallography Open Database"}, "ground_state": {"method": "r²SCAN", "program": "dft", "energy_above_hull_meV_per_atom": 360, "magnetic_order": "none"}, "notes_on_the_results": {"notes": ["Holes, whose edge lies at Γ: 2.18 mₑ along c, 3.10 along b and 1300 normal to the bc plane, with a harmonic mean of 3.84. Their density-of-states mass, with all bands and valleys, is 6.03 mₑ. At the edge's own wavevector, the next band lies 0.24 eV lower. Among the states within 0.1 eV of the edge, that vertical distance falls to about 0.08 eV."], "on_the_method": {"known_error": "We have no test on bands as narrow as its holes', whose masses depend strongly on the functional, and whose real carriers often hop as small polarons."}}, "run_times": {"this_property": ["r²SCAN single point with band energies, 5 runs (26 atoms, 24 k-points): from 15 s (bands at 40 k-points) to 37 s (bands at 320 k-points) on 16 vCPUs (AMD EPYC), summing to 2.4 min.", "r²SCAN single point with band energies (26 atoms, 24 k-points, bands at 1 k-point): 19 s on 4 vCPUs (AMD EPYC).", "BoltzTraP2, band interpolation and Boltzmann transport (26 atoms, 7 bands, 520 irreducible k-points): 4 s on 4 vCPUs (Intel Xeon).", "Together these used 39 vCPU-minutes."]}}